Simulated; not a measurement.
{"formula": "MgTi2Si4O12", "space_group": "P1", "property": "band gap", "method": {"name": "HSE06, without phonons or spin–orbit coupling", "program": "dft", "known_error": "In our tests on seven magnetic oxides of Ti or V, HSE06's gap was 0.9 to 2.2 eV wider than the measured one."}, "notes": ["Whether the gap is direct is judged in the zone of the magnetic cell, which is twice as large as the crystal's primitive cell and folds its bands.", "Excitations within a partly filled d shell can absorb light far below this gap.", "The remaining notes are on the crystal's structure and ground state.", "r²SCAN+U can choose the wrong magnetic order, or give one to a crystal that really has none.", "A U can give moments to a compound with one d electron that really has none, as it does the metal SrVO₃, and VO₂, whose ions really pair.", "With a U, an order of the d orbitals can distort a crystal far more than it really does."], "values": {"band_gap_eV": 2.62, "gap_type": "direct", "least_direct_gap_eV": 2.62, "sizes_of_the_largest_moments_within_atomic_spheres_μB": {"Ti": 0.71}}, "structure": {"cell": {"a": 5.335, "b": 6.543, "c": 6.618, "alpha": 83.4, "beta": 74.75, "gamma": 74.98}, "sites": [["Mg", "1a", 0, 0, 0], ["Ti", "1a", 0.0081, 0.3862, 0.6228], ["Ti", "1a", 0.4992, 0.1898, 0.8127], ["Si", "1a", 0.0257, 0.894, 0.5185], ["Si", "1a", 0.4766, 0.6588, 0.9368], ["Si", "1a", 0.5221, 0.0667, 0.3397], ["Si", "1a", 0.9707, 0.48, 0.1162], ["O", "1a", 0.0331, 0.6654, 0.632], ["O", "1a", 0.0885, 0.3009, 0.9365], ["O", "1a", 0.1661, 0.6496, 0.0622], ["O", "1a", 0.3161, 0.9138, 0.3752], ["O", "1a", 0.4039, 0.2326, 0.5248], ["O", "1a", 0.4093, 0.9053, 0.8561], ["O", "1a", 0.59, 0.4745, 0.7694], ["O", "1a", 0.5973, 0.1424, 0.0953], ["O", "1a", 0.6829, 0.6232, 0.0863], ["O", "1a", 0.8284, 0.9388, 0.3566], ["O", "1a", 0.9148, 0.0719, 0.6987], ["O", "1a", 0.9622, 0.3699, 0.341]], "relaxed_in": "r²SCAN+U (U = 1.4 eV on Ti)", "starting_structure": "a calculated one from the Materials Project"}, "ground_state": {"method": "r²SCAN+U", "program": "dft", "energy_above_hull_meV_per_atom": 27, "band_gap_eV": 1.57, "magnetic_order": "antiferromagnetic"}, "notes_on_the_results": {"notes": ["The remaining notes are on the crystal's structure and ground state.", "The crystal's relaxation began in space group C2 with 19 atoms in the primitive cell, and didn't keep that symmetry."]}, "run_times": {"this_property": ["HSE06 single point with band energies (38 atoms, 24 k-points, bands at 4 k-points, spin-polarised): 86 s on 32 vCPUs (AMD EPYC)."]}}